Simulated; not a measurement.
{"what": "The passage of one Ag atom through monolayer 1H-WSe₂ with O in place of one Se of the upper face.", "series": ["Metals through monolayer 1H-WSe₂ with O in place of one Se of the upper face (the metal changes)", "Ag through openings in monolayer 1H-WSe₂ (the opening changes)", "Ag through sheets with O in place of one chalcogen of the upper face (the sheet changes)"], "method": "Plane-wave PAW DFT in our DFT code, with a smooth cutoff about 540 eV, Gaussian smearing of 0.01 eV, a dipole correction and a search for lower electronic states at each minimum and top. Structures, and every value that names no other method, are from r²SCAN+rVV10 on Γ alone, at its own lattice constant. The values of HSE06+rVV10, rev-vdW-DF2, RPBE are single points at those structures, and not their own minima or saddles. HSE06's rVV10 has our DFT code's own fitted damping. RPBE has no dispersion. Each value under energies includes the change that r²SCAN+rVV10 gave on a Γ-centred 3×3 k-mesh. The periodic cell is neutral, with one guest, and the sheet free-standing, with no substrate, metal film or field. Energies are static, with no zero-point or thermal terms, and with collinear spin and no spin–orbit coupling.", "search": "The learned potential PET-MAD-S 1.6 proposed the structures: it dropped the atom on up to ten spots of each face (or of one, where they're alike) and put it at 16 random places in the sheet, all within 2.5 Å of the defect's middle, and relaxed 14 ways through, of which 2 had their minima relaxed in DFT. The minima and tops given here were then relaxed in r²SCAN+rVV10, with every atom free and the cell fixed, the tops by a climbing elastic band. The atom was also dropped into the widest channel in r²SCAN+rVV10 itself. The path is the lowest over all those hops, which may be joined through copies by symmetry. Hops that looked far lower than the highest weren't climbed. No path was tried on which the atom stays behind in place of one of the sheet's, so a lower route may exist.", "lab_check": "The barriers are unchecked, as we found no measured one for a metal's passage through a known opening. Against related measurements, mostly on supported sheets or bulk crystals, r²SCAN+rVV10 missed two of our marks. Taking a top under the free atom's energy plus 0.3 eV as passable, it gave 4 of 5 reported outcomes (3 of them inferred with DFT's help), but not the only one that was blocked, Au at bilayer silica. For K on graphene it gave a binding 46% (0.46 eV) stronger, and a height just over 7% lower, than those on graphite, against marks of 25% and 7%. It met our marks on 6 bond lengths in graphene's holes (1.2% off on average; 4 are EXAFS fits of N-doped carbon powders) and on adatoms' sites and magnetism (5 of 6 right, but not Co's site).", "known_errors": "The search can miss a lower path or minimum. A second one, with other random starts and twice the effort, moved 5 of 58 random cases' barriers by over 0.1 eV: one down by 0.4 eV (53%), and four up by 8 to 14%. Another learned potential led DFT to a barrier over 0.1 eV lower in 2 of 27 (by 4 to 5%), and to such a deeper minimum in 1 of 28 (by 7% of its binding). Cells about twice as large moved 10 barriers by 0.05 eV on average (1.5% of their mean, but 45% of the smallest), and their binding energies by up to 7%, though the cases that depend most on the k-mesh weren't among them. In 4 cases VASP, on the same structures, differed by up to 0.02 eV in the barrier (at most 8%) and up to 0.13 eV in the binding energy (29% of that one).", "definitions": "A minimum counts if the guest has pulled none of the sheet's atoms from its place and lies within 3.3 Å of the defect's axis, or else only where no other was found. A landing is the lowest such one that an atom dropped from that side relaxed into, which can lie within the sheet, or at which the proposed paths stopped at over 2.2 Å from the middle on that side, if the way from there has the same top. A barrier is the path's top over that landing, so it leaves out the energy to get away again afterwards. The binding energy is the free atom's and the empty sheet's, less that of the deepest minimum that counts, which needn't lie on the path. A height is over the sheet's middle plane, as that lies about the atom. The solid metal is fcc Ag.", "empty_sheet": {"cell": "W27Se53O1", "unstrained_lattice_constant_A": 3.299, "faces_are_alike": false, "widest_straight_channel_radius_to_the_nuclei_A": 1.84, "cell_moment_muB": {"r²SCAN+rVV10": 0.0, "HSE06+rVV10": 0.0, "rev-vdW-DF2": 0.0, "RPBE": 0.0}, "highest_filled_and_lowest_empty_level_from_the_upper_vacuum_eV": {"r²SCAN+rVV10": [-5.39, -3.72], "HSE06+rVV10": [-5.61, -3.57]}, "about": "This is the lowest form that was found from starts near the plain cut. One whose atoms have hopped to other sites could be lower.", "largest_move_as_the_opening_relaxed_A": 0.24}, "free_atom_moment_muB": {"r²SCAN+rVV10": 1.0, "HSE06+rVV10": 1.0, "rev-vdW-DF2": 1.0, "RPBE": 1.0}, "energies": {"barrier_from_above_eV": {"r²SCAN+rVV10": 4.41, "HSE06+rVV10": 4.28, "rev-vdW-DF2": 4.59, "RPBE": 5.08}, "barrier_from_below_eV": {"r²SCAN+rVV10": 4.31, "HSE06+rVV10": 4.2, "rev-vdW-DF2": 4.54, "RPBE": 5.14}, "binding_energy_eV": {"r²SCAN+rVV10": 0.8, "HSE06+rVV10": 0.66, "rev-vdW-DF2": 0.61, "RPBE": -0.01}, "top_over_the_free_atom_eV": {"r²SCAN+rVV10": 3.62, "HSE06+rVV10": 3.62, "rev-vdW-DF2": 3.98, "RPBE": 5.09}, "deepest_minimum_over_the_solid_metal_eV": {"r²SCAN+rVV10": 2.37}, "top_over_the_solid_metal_eV": {"r²SCAN+rVV10": 6.78}, "deepest_minimum_over_an_adatom_on_the_perfect_sheet_eV": {"r²SCAN+rVV10": -0.09, "HSE06+rVV10": -0.05, "rev-vdW-DF2": -0.03, "RPBE": 0.08}, "top_over_an_adatom_on_the_perfect_sheet_eV": {"r²SCAN+rVV10": 4.33, "HSE06+rVV10": 4.23, "rev-vdW-DF2": 4.56, "RPBE": 5.16}}, "agreement": {"barrier_from_above": "The 4 functionals span 0.80 eV (18% of r²SCAN+rVV10's value), and agree on the sign.", "binding_energy": "The 4 functionals span 0.81 eV (101% of r²SCAN+rVV10's value), and differ in sign.", "top_over_the_free_atom": "The 4 functionals span 1.47 eV (41% of r²SCAN+rVV10's value), and agree on the sign."}, "rates": {"about": "log₁₀ of the passages a second of an atom at the upper landing, by Arrhenius's law with an assumed, and not calculated, attempt frequency of 10¹³ per second. It leaves out getting away on the far side, and the atom's leaving by easier ways.", "at_100_C": {"r²SCAN+rVV10": -46.6, "HSE06+rVV10": -44.8, "rev-vdW-DF2": -49.0, "RPBE": -55.6, "spread_in_decades": 10.8}, "at_400_C": {"r²SCAN+rVV10": -20.0, "HSE06+rVV10": -19.0, "rev-vdW-DF2": -21.4, "RPBE": -25.0, "spread_in_decades": 6.0}}, "landing_from_above": {"height_A": 3.39, "nearest_neighbours_A": {"O": [2.46], "Se": [3.01, 3.01]}, "guest_hirshfeld_moment_muB": 0.55, "guest_bader_charge_e": 0.2, "largest_move_of_a_sheet_atom_A": 0.02, "cell_moment_muB": {"r²SCAN+rVV10": 1.0, "HSE06+rVV10": 1.0, "rev-vdW-DF2": 1.0, "RPBE": 1.0}, "highest_filled_and_lowest_empty_level_from_the_upper_vacuum_eV": {"r²SCAN+rVV10": [-4.37, -3.81], "HSE06+rVV10": [-4.39, -3.62]}}, "landing_from_below": {"height_A": -3.84, "nearest_neighbours_A": {"Se": [2.86, 2.86, 2.91]}, "guest_hirshfeld_moment_muB": 0.56, "guest_bader_charge_e": 0.12, "largest_move_of_a_sheet_atom_A": 0.02, "cell_moment_muB": {"r²SCAN+rVV10": 1.0, "HSE06+rVV10": 1.0, "rev-vdW-DF2": 1.0, "RPBE": 1.0}, "highest_filled_and_lowest_empty_level_from_the_upper_vacuum_eV": {"r²SCAN+rVV10": [-4.37, -3.81], "HSE06+rVV10": [-4.42, -3.66]}}, "top_of_the_path": {"height_A": -0.21, "nearest_neighbours_A": {"O": [2.24], "W": [2.53, 2.6, 2.8, 3.24], "Se": [2.53, 2.58, 2.81]}, "guest_hirshfeld_moment_muB": 0.02, "guest_bader_charge_e": 0.18, "sheet_bonds_opened": ["O–W from 2.06 to 4.19 Å", "Se–W from 2.54 to 4.51 Å"], "sheet_bonds_made": ["Se–W from 4.29 to 2.66 Å", "Se–W from 4.23 to 2.63 Å"], "largest_move_of_a_sheet_atom_A": 1.74, "cell_moment_muB": {"r²SCAN+rVV10": 1.0, "HSE06+rVV10": 1.0, "rev-vdW-DF2": 1.0, "RPBE": 1.0}, "highest_filled_and_lowest_empty_level_from_the_upper_vacuum_eV": {"r²SCAN+rVV10": [-4.86, -4.47], "HSE06+rVV10": [-5.09, -4.36]}, "energy_of_bending_the_sheet_alone_eV": 5.67}, "path": {"about": "From above to below, in r²SCAN+rVV10, without the finer mesh. Energies count from the landing from above, and the images' include the smearing's entropy.", "steps": [{"minimum_eV": 0.0, "height_A": 3.39, "nearest_neighbours_A": {"O": [2.46], "Se": [3.01, 3.01]}}, {"hop": "climbed", "top_eV": 4.35, "images_height_A": [3.39, 2.98, 2.34, 1.83, 0.72, -0.21, -1.13, -1.87, -3.03], "images_eV": [0.0, 0.42, 2.72, 3.86, 4.13, 4.35, 4.05, 4.05, 3.91], "images_cell_moment_muB": [1.0, 1.0, 1.0, 1.0, 1.0, 1.0, 1.0, 1.0, 1.0]}, {"minimum_eV": 3.91, "height_A": -3.03, "nearest_neighbours_A": {"Se": [2.48, 2.62, 2.63]}}, {"hop": "climbed", "top_eV": 4.06, "images_height_A": [-3.03, -2.61, -2.91, -3.02, -3.3, -3.73, -3.94, -3.93, -3.84], "images_eV": [3.91, 4.06, 3.97, 2.93, 0.82, 0.18, 0.18, 0.16, 0.11], "images_cell_moment_muB": [1.0, 1.0, 1.0, 1.0, 1.0, 1.0, 1.0, 1.0, 1.0]}, {"minimum_eV": 0.11, "height_A": -3.84, "nearest_neighbours_A": {"Se": [2.86, 2.86, 2.91]}}], "crosses_this_far_from_the_axis_A": 1.4, "higher_paths_tops_eV": [4.42]}, "structures": {"about": "Cartesian positions in Å, from r²SCAN+rVV10, of the guest and of 24 of the sheet's atoms about its way.", "cell": [[14.846, 8.572, 0.0], [-14.846, 8.572, 0.0], [0.0, 0.0, 17.0]], "empty": ["W 3.28 -1.89 -0.03", "W 1.55 0.89 -0.09", "Se 3.20 0.01 1.63", "Se 3.30 0.01 -1.69", "W -1.55 0.89 -0.09", "O 0.00 0.00 0.94", "Se 0.00 0.00 -1.90", "W -3.29 3.79 0.00", "Se -1.61 2.77 1.63", "Se -1.66 2.85 -1.69", "W 0.00 3.79 -0.03", "Se 1.61 2.77 1.63", "Se 1.66 2.85 -1.69", "Se 0.00 5.67 1.67", "W 3.29 3.79 0.00", "W -3.28 -1.89 -0.03", "Se -1.59 -2.78 1.63", "Se -1.64 -2.86 -1.69", "W 0.00 -1.79 -0.09", "Se 1.59 -2.78 1.63", "Se 1.64 -2.86 -1.69", "W -4.93 0.96 0.00", "Se -3.20 0.01 1.63", "Se -3.30 0.01 -1.69"], "landing_from_above": ["Ag -0.01 0.80 3.28", "W 3.28 -1.89 -0.03", "W 1.55 0.90 -0.11", "Se 3.19 0.01 1.63", "Se 3.30 0.01 -1.70", "W -1.55 0.90 -0.11", "O 0.00 0.00 0.95", "Se 0.00 0.00 -1.90", "W -3.29 3.79 0.00", "Se -1.60 2.75 1.64", "Se -1.66 2.85 -1.70", "W 0.00 3.78 -0.02", "Se 1.60 2.75 1.64", "Se 1.66 2.85 -1.70", "Se 0.00 5.67 1.67", "W 3.29 3.79 0.00", "W -3.28 -1.89 -0.03", "Se -1.59 -2.77 1.63", "Se -1.64 -2.86 -1.70", "W 0.00 -1.79 -0.10", "Se 1.59 -2.77 1.63", "Se 1.64 -2.86 -1.70", "W -4.92 0.96 0.00", "Se -3.19 0.01 1.63", "Se -3.30 0.01 -1.70"], "landing_from_below": ["Ag 0.00 2.12 -3.91", "W 3.27 -1.89 -0.03", "W 1.55 0.90 -0.11", "Se 3.19 0.01 1.62", "Se 3.30 0.01 -1.70", "W -1.55 0.89 -0.11", "O 0.00 0.00 0.93", "Se 0.00 -0.01 -1.92", "W -3.30 3.79 0.01", "Se -1.60 2.76 1.62", "Se -1.67 2.85 -1.70", "W 0.00 3.78 -0.04", "Se 1.60 2.76 1.62", "Se 1.66 2.85 -1.70", "Se 0.00 5.67 1.66", "W 3.30 3.79 0.01", "W -3.28 -1.89 -0.03", "Se -1.59 -2.78 1.63", "Se -1.63 -2.87 -1.69", "W 0.00 -1.79 -0.08", "Se 1.59 -2.78 1.63", "Se 1.63 -2.87 -1.69", "W -4.92 0.96 0.00", "Se -3.19 0.01 1.62", "Se -3.30 0.01 -1.70"], "top_of_the_path": ["Ag -0.63 1.25 -0.31", "W 3.43 -1.96 -0.07", "W 1.92 0.73 -0.17", "Se 3.42 -0.09 1.65", "Se 3.58 -0.10 -1.80", "W -3.10 1.68 -0.02", "O 0.51 -0.25 0.92", "Se 0.44 -0.24 -2.07", "W -3.27 4.21 0.02", "Se -1.66 2.98 1.64", "Se -1.74 3.09 -1.73", "W 0.04 3.95 -0.04", "Se 1.63 2.69 1.54", "Se 1.71 2.82 -1.70", "Se 0.01 5.75 1.70", "W 3.31 3.75 -0.01", "W -3.38 -1.92 0.00", "Se -1.52 -2.65 1.59", "Se -1.61 -2.76 -1.66", "W 0.24 -1.87 -0.13", "Se 1.75 -2.85 1.62", "Se 1.80 -2.98 -1.74", "W -5.38 0.65 0.03", "Se -3.51 -0.07 1.71", "Se -3.57 -0.08 -1.72"]}, "run_times": ["relaxation with r²SCAN+rVV10 in our DFT code (3 atoms): 8 s on 8 vCPUs (AMD EPYC).", "starting structures, relaxed by the learned potential PET-MAD-S 1.6 (81 atoms): 41 s on 4 vCPUs (AMD EPYC).", "r²SCAN+rVV10 relaxations in our DFT code, with searches for lower electronic states, 15 runs (81 to 82 atoms): 166 to 950 s each on 16 vCPUs (AMD EPYC, Intel Xeon).", "a search for resting places and paths, by the learned potential PET-MAD-S 1.6 (82 atoms): 2,711 s on 8 vCPUs (AMD EPYC).", "r²SCAN+rVV10 climbing elastic band in our DFT code, with a search for lower electronic states at its top, 3 runs (82 atoms): 3,405 to 3,956 s each on 16 vCPUs (AMD EPYC, Intel Xeon).", "single points in our DFT code, with searches for lower electronic states, by r²SCAN+rVV10, rev-vdW-DF2, RPBE, 5 runs (1 to 82 atoms): 50 to 1,079 s each on 16 vCPUs (AMD EPYC).", "HSE06+rVV10 single point in our DFT code, started from r²SCAN+rVV10's, with searches for lower electronic states, 5 runs (1 to 82 atoms): 18 to 51 s each on one H200.", "single points in our DFT code, with searches for lower electronic states, by r²SCAN+rVV10 (81 atoms): 407 s on 16 vCPUs (AMD EPYC).", "r²SCAN+rVV10 relaxation of the solid metal in our DFT code (1 atoms): 17 s on 8 vCPUs (AMD EPYC)."]}